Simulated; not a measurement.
{"formula": "WRuB", "space_group": "Pnma", "property": "Bader charges", "method": {"name": "r²SCAN, with Bader's analysis of the density", "program": "our DFT code", "known_error": "In our tests on over 100 crystals, our DFT code's and VASP's mean charges of an element differed by 0.01 e in the median, and by about 0.3 e at most, in perchlorates, where our DFT code's match a calculation with all the electrons."}, "notes": ["A Bader charge is not an oxidation state: in a salt it's usually smaller, and in an alloy it also counts how the atoms share the space.", "Our own script averages the atoms' charges, and gives any maximum of the density on a bond between two like atoms of a non-metal or metalloid to those atoms.", "Electrons between the atoms, as in an electride, count as an atom's unless the density has a maximum there.", "The values leave out spin–orbit coupling."], "values": {"mean_charges_e": {"W": 0.84, "Ru": -0.29, "B": -0.55}, "mean_basin_volumes_Å3": {"W": 13.3, "Ru": 13.9, "B": 7.8}}, "structure": {"cell": {"a": 6.872, "b": 2.822, "c": 7.228}, "sites": [["W", "4c", 0.0122, 0.25, 0.1724], ["Ru", "4c", 0.169, 0.25, 0.5322], ["B", "4c", 0.2624, 0.25, 0.8224]], "relaxed_in": "r²SCAN", "starting_structure": "a calculated one, made by putting other elements into a structure from the Materials Project or the Crystallography Open Database and relaxing it with the learned potential PET-OMat"}, "ground_state": {"method": "r²SCAN", "program": "our DFT code", "energy_above_hull_meV_per_atom": 51, "magnetic_order": "none"}, "notes_on_the_results": {"notes": ["The remaining notes are on the crystal's structure and ground state.", "Another structure of this formula, one from Alexandria in space group C2/m, lies 19 meV per atom below the crystal."]}, "run_times": {"this_property": ["Our DFT code, r²SCAN single point with Bader charges (12 atoms, 600 k-points): 52 s on 4 vCPUs (AMD EPYC)."]}}